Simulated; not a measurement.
{"series": "added X (8.0 per nm², or 1/2 for each (1×1) cell of the unreconstructed face), on bare Rh(111)", "what_changes": "the halogen X", "about": "These values are gathered from the members' own records, and the series may have further members that aren't given here. A pair of members is compared in the methods that have both. The methods disagree on it if two put it in opposite orders, each by more than any stated margin, and it's otherwise too close to tell if one is within that margin. Signs are counted likewise. A percentage is null where the mean size is within the margin. Agreement between methods doesn't show that they're right.", "quantities": [{"quantity": "the mean energy of 1/2 X₂(g) → X(surface), in eV", "methods_and_checks": ["r²SCAN+rVV10, on the lowest structures that a search on learned potentials and DFT's relaxations found. A mean or a change counts from the starting surface. RPBE and rev-vdW-DF2 are single points on the r²SCAN+rVV10 structures and lattice, and of those only rev-vdW-DF2 has dispersion. The cell keeps the untreated lattice, so a modified layer can be strained. Energies have no zero-point, thermal or spin–orbit terms, and none is a barrier. Against measurements, r²SCAN+rVV10 overbound atoms on metals by a mean 12% of their bonds (28% for halogens), where RPBE erred by 5%, and its shifts of levels were off by 38%. Both missed our marks."], "members": [{"member": "F", "note": "The added atoms lie on the surface, and break none of its back bonds. Its own record lists a doubt.", "r²SCAN+rVV10": -2.72, "RPBE": -2.1, "rev-vdW-DF2": -2.47}, {"member": "Cl", "note": "The added atoms lie on the surface, and break none of its back bonds. Its own record lists a doubt.", "r²SCAN+rVV10": -2.03, "RPBE": -1.21, "rev-vdW-DF2": -1.78}, {"member": "Br", "note": "The added atoms lie on the surface, and break none of its back bonds. Its own record lists a doubt.", "r²SCAN+rVV10": -1.85, "RPBE": -0.98, "rev-vdW-DF2": -1.62}, {"member": "I", "note": "The added atoms lie on the surface, and break none of its back bonds. Of the added I, 6 pairs lie only 3.06 to 3.31 Å apart, against 2.67 in I₂(g). That is beyond our limit for a bond, and they may be partly bonded or only crowded. Its own record lists a doubt.", "r²SCAN+rVV10": -1.64, "RPBE": -0.72, "rev-vdW-DF2": -1.44}], "agreement": {"margin": 0.03, "all methods": {"on_each_member's_sign": {"agree": 4, "disagree": 0}, "on_each_pair's_order": {"agree": 6, "disagree": 0}}, "RPBE against r²SCAN+rVV10": {"on_each_member's_sign": {"agree": 4, "disagree": 0}, "on_each_pair's_order": {"agree": 6, "disagree": 0}, "mean_difference": 0.807, "mean_absolute_difference_as_percent_of_the_mean_size": 39.2, "mean_absolute_difference_in_changes_between_members_as_percent_of_their_mean_size": 27.8}, "rev-vdW-DF2 against r²SCAN+rVV10": {"on_each_member's_sign": {"agree": 4, "disagree": 0}, "on_each_pair's_order": {"agree": 6, "disagree": 0}, "mean_difference": 0.232, "mean_absolute_difference_as_percent_of_the_mean_size": 11.3, "mean_absolute_difference_in_changes_between_members_as_percent_of_their_mean_size": 5.0}}}, {"quantity": "the change of the work function, in eV", "methods_and_checks": ["r²SCAN+rVV10, on the lowest structures that a search on learned potentials and DFT's relaxations found. A mean or a change counts from the starting surface. RPBE and rev-vdW-DF2 are single points on the r²SCAN+rVV10 structures and lattice, and of those only rev-vdW-DF2 has dispersion. The cell keeps the untreated lattice, so a modified layer can be strained. Energies have no zero-point, thermal or spin–orbit terms, and none is a barrier. Against measurements, r²SCAN+rVV10 overbound atoms on metals by a mean 12% of their bonds (28% for halogens), where RPBE erred by 5%, and its shifts of levels were off by 38%. Both missed our marks."], "members": [{"member": "F", "note": "Its own record lists a doubt.", "r²SCAN+rVV10": 1.99, "RPBE": 1.82, "rev-vdW-DF2": 1.76}, {"member": "Cl", "note": "Its own record lists a doubt.", "r²SCAN+rVV10": 0.69, "RPBE": 0.61, "rev-vdW-DF2": 0.45}, {"member": "Br", "note": "Its own record lists a doubt.", "r²SCAN+rVV10": 0.09, "RPBE": 0.0, "rev-vdW-DF2": -0.16}, {"member": "I", "note": "Its own record lists a doubt.", "r²SCAN+rVV10": -0.82, "RPBE": -0.83, "rev-vdW-DF2": -0.98}], "agreement": {"margin": 0.03, "all methods": {"on_each_member's_sign": {"agree": 3, "disagree": 1}, "on_each_pair's_order": {"agree": 6, "disagree": 0}}, "RPBE against r²SCAN+rVV10": {"on_each_member's_sign": {"agree": 3, "disagree": 0, "too_close_to_tell": 1}, "on_each_pair's_order": {"agree": 6, "disagree": 0}, "mean_difference": -0.0875, "mean_absolute_difference_as_percent_of_the_mean_size": 9.7, "mean_absolute_difference_in_changes_between_members_as_percent_of_their_mean_size": 5.4}, "rev-vdW-DF2 against r²SCAN+rVV10": {"on_each_member's_sign": {"agree": 3, "disagree": 1}, "on_each_pair's_order": {"agree": 6, "disagree": 0}, "mean_difference": -0.22, "mean_absolute_difference_as_percent_of_the_mean_size": 24.5, "mean_absolute_difference_in_changes_between_members_as_percent_of_their_mean_size": 3.1}}}, {"quantity": "the energy to take off RhX(g), in eV", "methods_and_checks": ["r²SCAN+rVV10. Each value is one local removal from the lowest structure that a search found, with ligands from within 5 Å. What stays behind was only relaxed, so a value is an upper bound, and can jump by several eV between members with the atom that was within reach and how well its hole heals. All the methods share those structures, so their agreement doesn't make such a jump a trend in etching. None has been checked against a measurement. RPBE and rev-vdW-DF2 are single points on the r²SCAN+rVV10 structures and lattice, and of those only rev-vdW-DF2 has dispersion. The cell keeps the untreated lattice, so a modified layer can be strained. Energies have no zero-point, thermal or spin–orbit terms, and none is a barrier."], "members": [{"member": "F", "note": "Bonds cut: 9 Rh–Rh and 4 Rh–F. It had 1 of its 1 ligand, but by the net change it left 1 of those behind, and took 1 from other atoms. Its own record lists a doubt.", "r²SCAN+rVV10": 5.19, "RPBE": 3.73, "rev-vdW-DF2": 5.23}, {"member": "Cl", "note": "Bonds cut: 9 Rh–Rh and 2 Rh–Cl. It had 1 of its 1 ligand already. Its own record lists a doubt.", "r²SCAN+rVV10": 5.35, "RPBE": 3.49, "rev-vdW-DF2": 5.42}, {"member": "Br", "note": "Bonds cut: 9 Rh–Rh and 1 Rh–Br. It had 1 of its 1 ligand already. Its own record lists a doubt.", "r²SCAN+rVV10": 5.03, "RPBE": 3.08, "rev-vdW-DF2": 5.14}, {"member": "I", "note": "Bonds cut: 9 Rh–Rh. It had 1 of its 1 ligand already. Its own record lists a doubt.", "r²SCAN+rVV10": 4.94, "RPBE": 3.07, "rev-vdW-DF2": 5.11}], "agreement": {"margin": 0.03, "all methods": {"on_each_member's_sign": {"agree": 4, "disagree": 0}, "on_each_pair's_order": {"agree": 4, "disagree": 1, "too_close_to_tell": 1}}, "RPBE against r²SCAN+rVV10": {"on_each_member's_sign": {"agree": 4, "disagree": 0}, "on_each_pair's_order": {"agree": 4, "disagree": 1, "too_close_to_tell": 1}, "mean_difference": -1.79, "mean_absolute_difference_as_percent_of_the_mean_size": 34.8, "mean_absolute_difference_in_changes_between_members_as_percent_of_their_mean_size": 106.5}, "rev-vdW-DF2 against r²SCAN+rVV10": {"on_each_member's_sign": {"agree": 4, "disagree": 0}, "on_each_pair's_order": {"agree": 5, "disagree": 0, "too_close_to_tell": 1}, "mean_difference": 0.0975, "mean_absolute_difference_as_percent_of_the_mean_size": 1.9, "mean_absolute_difference_in_changes_between_members_as_percent_of_their_mean_size": 30.9}}}, {"quantity": "the energy to take off RhX₃(g), in eV", "methods_and_checks": ["r²SCAN+rVV10. Each value is one local removal from the lowest structure that a search found, with ligands from within 5 Å. What stays behind was only relaxed, so a value is an upper bound, and can jump by several eV between members with the atom that was within reach and how well its hole heals. All the methods share those structures, so their agreement doesn't make such a jump a trend in etching. None has been checked against a measurement. RPBE and rev-vdW-DF2 are single points on the r²SCAN+rVV10 structures and lattice, and of those only rev-vdW-DF2 has dispersion. The cell keeps the untreated lattice, so a modified layer can be strained. Energies have no zero-point, thermal or spin–orbit terms, and none is a barrier."], "members": [{"member": "F", "note": "Bonds cut: 9 Rh–Rh and 8 Rh–F. It had 1 of its 3 ligands, but by the net change it left 1 of those behind, and took 3 from other atoms. With the rest in its lowest known form it would be 4.95 eV in r²SCAN+rVV10, by a run with a doubt. Its own record lists a doubt.", "r²SCAN+rVV10": 5.12, "RPBE": 2.87, "rev-vdW-DF2": 4.72}, {"member": "Cl", "note": "Bonds cut: 9 Rh–Rh and 6 Rh–Cl. It had 3 of its 3 ligands already. Its own record lists a doubt.", "r²SCAN+rVV10": 5.81, "RPBE": 2.82, "rev-vdW-DF2": 5.43}, {"member": "Br", "note": "Bonds cut: 9 Rh–Rh and 5 Rh–Br. It had 1 of its 3 ligands, and took 2 from other atoms. Its own record lists a doubt.", "r²SCAN+rVV10": 5.4, "RPBE": 2.2, "rev-vdW-DF2": 5.04}, {"member": "I", "note": "Bonds cut: 9 Rh–Rh and 4 Rh–I. It had 1 of its 3 ligands, and took 2 from other atoms. Its own record lists a doubt.", "r²SCAN+rVV10": 4.56, "RPBE": 1.27, "rev-vdW-DF2": 4.22}], "agreement": {"margin": 0.03, "all methods": {"on_each_member's_sign": {"agree": 4, "disagree": 0}, "on_each_pair's_order": {"agree": 4, "disagree": 2}}, "RPBE against r²SCAN+rVV10": {"on_each_member's_sign": {"agree": 4, "disagree": 0}, "on_each_pair's_order": {"agree": 4, "disagree": 2}, "mean_difference": -2.93, "mean_absolute_difference_as_percent_of_the_mean_size": 56.2, "mean_absolute_difference_in_changes_between_members_as_percent_of_their_mean_size": 82.6}, "rev-vdW-DF2 against r²SCAN+rVV10": {"on_each_member's_sign": {"agree": 4, "disagree": 0}, "on_each_pair's_order": {"agree": 6, "disagree": 0}, "mean_difference": -0.37, "mean_absolute_difference_as_percent_of_the_mean_size": 7.1, "mean_absolute_difference_in_changes_between_members_as_percent_of_their_mean_size": 5.0}}}]}